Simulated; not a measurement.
{"material": "amorphous Hf₅₉Al₄₁ oxynitride with 42% N", "nominal_atomic_percent": {"Al": 16.51, "Hf": 23.76, "N": 25.09, "O": 34.65}, "how_its_cells_were_made": "The learned potential PET-MAD-S 1.6 cooled 6 melts of about 98 atoms (starting temperature 4100 to 4500 K) at 91 to 99 K/ps, with its pressure corrected to DFT's, to 45% of their starting temperature, and then to 300 K in a few ps. VASP, in r²SCAN+rVV10 without spin, then relaxed each glass's atoms and volume at 0 K. Springs kept the hot anions from pairing. So fast a quench leaves more disorder than a real glass has, and the composition may really crystallise or unmix.", "cell": "Number 3 of 6. One cell's values scatter about the glass's.", "atoms_in_the_cell": {"Al": 16, "Hf": 25, "N": 26, "O": 35}, "structure": {"method": "A learned potential's quench, last relaxed in r²SCAN+rVV10 by our DFT code.", "cubic_cell_side_angstrom": 10.954, "positions_angstrom": {"Al": [[6.34, 3.27, 8.75], [1.71, 7.61, 4.53], [8.95, 7.53, 9.5], [6.92, 3.02, 5.48], [8.96, 10.48, 8.72], [1.36, 8.56, 1.78], [0.83, 10.94, 7.54], [5.99, 1.4, 2.71], [8.06, 3.36, 2.59], [6.67, 7.39, 2.02], [5.53, 9.91, 1.59], [1.86, 4.71, 5.77], [8.46, 1.17, 4.55], [0.94, 3.12, 0.02], [4.46, 4.64, 7.23], [7.26, 5.81, 4.52]], "Hf": [[5.79, 6.58, 10.09], [10.72, 1.65, 2.12], [6.48, 1.23, 10.74], [4.16, 10.38, 6.8], [4.27, 6.39, 2.75], [2.81, 6.25, 10.81], [0.0, 5.51, 8.94], [5.06, 3.95, 0.82], [8.78, 3.83, 10.44], [2.79, 2.92, 2.84], [3.53, 9.59, 9.99], [10.76, 9.67, 4.73], [7.58, 5.87, 7.57], [4.82, 7.28, 6.08], [10.05, 2.33, 7.31], [9.15, 6.51, 1.4], [1.13, 5.59, 2.38], [10.28, 6.58, 5.95], [7.57, 9.16, 5.67], [3.83, 9.59, 3.83], [1.79, 8.0, 7.76], [0.7, 10.81, 10.46], [3.33, 1.95, 9.01], [1.77, 1.64, 5.38], [8.64, 9.91, 0.7]], "N": [[5.83, 5.88, 1.28], [6.13, 3.76, 6.96], [1.52, 9.2, 3.53], [5.44, 9.41, 5.45], [2.08, 9.63, 0.44], [10.91, 7.22, 1.87], [2.52, 7.07, 1.81], [5.09, 2.58, 9.99], [2.75, 3.38, 4.72], [1.02, 5.87, 4.4], [9.23, 2.11, 3.24], [3.29, 4.7, 1.79], [9.47, 5.94, 10.4], [5.2, 8.38, 2.49], [10.41, 10.75, 1.23], [3.68, 8.54, 7.35], [4.19, 7.74, 10.25], [1.87, 1.65, 10.43], [0.13, 0.36, 5.84], [9.9, 3.78, 8.69], [7.83, 8.04, 0.76], [0.77, 8.28, 6.0], [9.55, 6.8, 7.86], [6.9, 2.63, 1.29], [1.59, 9.77, 8.73], [10.39, 0.67, 8.56]], "O": [[8.94, 4.52, 1.62], [6.95, 7.2, 6.06], [4.43, 0.2, 8.62], [8.66, 10.41, 4.45], [3.47, 7.61, 4.47], [2.34, 1.03, 7.32], [0.62, 3.16, 6.28], [3.29, 3.57, 7.93], [7.84, 10.83, 10.06], [6.66, 1.56, 4.36], [3.4, 5.67, 6.26], [9.32, 8.15, 5.11], [4.65, 2.5, 2.33], [7.27, 7.42, 8.96], [1.43, 1.38, 3.31], [1.31, 4.71, 10.44], [7.67, 2.31, 9.39], [8.43, 2.16, 6.06], [7.05, 4.79, 9.44], [5.47, 6.02, 4.41], [7.05, 10.91, 1.68], [8.06, 9.97, 7.32], [1.48, 6.97, 9.45], [0.95, 3.48, 1.86], [7.86, 6.75, 3.16], [5.38, 6.13, 7.83], [8.58, 5.39, 5.76], [9.63, 9.16, 9.81], [7.23, 4.06, 4.03], [10.22, 2.55, 0.26], [4.77, 0.04, 2.77], [4.34, 5.1, 10.16], [5.06, 10.57, 0.06], [0.91, 5.7, 7.08], [3.22, 0.07, 5.13]]}}, "density": {"method": "The volume that VASP's r²SCAN+rVV10 gave after the learned potential's quench.", "known_error": "It was 4% from the measured density (root mean square) in 45 oxide glasses and dense films.", "g_per_cm3": 7.35}, "thermal_conductivity": {"method": "Calculated by the harmonic theory of Allen and Feldman, in r²SCAN+rVV10 without spin, by our plane-wave PAW DFT code. That relaxed the cell's atoms again at its volume, to 0.003 eV/Å, and found its force constants by perturbation theory, at 500 eV and Γ. They were interpolated to 4×4×4 wavevectors, with the long-ranged forces of the Born charges. A mode's diffusivity sums its couplings to the others by the heat flux, and we gave that sum's delta function a Gaussian's standard deviation of 1.3 meV, which is four spacings of the lower half of the modes. The modes have Bose–Einstein statistics, and the structure is frozen at every temperature. Anharmonicity, the long free paths of sound waves, any electrons' heat and a film's interfaces are left out.", "known_error": "It usually reads low, and it failed its check on films. For about 55 bulk oxide glasses at room temperature, it gave a median 0.8 of the measured value, and 0.65 to 1.1 for eight in ten. About a quarter of those were measured as diffusivities, which we multiplied by our own heat capacities. For 19 oxide and nitride films the median was 0.8 too, but that range was 0.5 to 1.6, and it predicted the changes between one laboratory's films no better than assuming none. In–Zn and In–Ga–Zn oxides read 0.45 to 0.75, and no oxide of Hf or Zr could be checked. Other temperatures are nearly unchecked, and the cold values can be much lower still, as Si₃N₄'s was at 100 K.", "at_300_k_w_per_m_k": 0.725, "along_x_y_and_z_at_300_k_w_per_m_k": [0.728, 0.754, 0.692], "by_temperature_w_per_m_k": {"100 K": 0.346, "150 K": 0.475, "200 K": 0.58, "250 K": 0.663, "300 K": 0.725, "400 K": 0.806, "500 K": 0.854, "600 K": 0.883}}, "dielectric_response": {"method": "Perturbation theory in r²SCAN+rVV10 by our DFT code, on a shifted 2×2×2 mesh, with the ions' part from the harmonic modes at Γ. One soft mode can dominate that part in a cell.", "known_error": "These weren't themselves checked against measurements. In 356 oxide cells both constants were a median 2% above those of a method in VASP, whose static constant erred by about 25% against measured oxides. That one was 1.6 to 1.8 times too high for five of nine films with much La or Zr, and only 0.4 to 0.6 of the four highest measured constants, those of Nb₂O₅, SrTa₂O₆, LaLuO₃ and a bismuth borate.", "electronic_dielectric_constant": 4.71, "static_dielectric_constant": 14.6, "mean_born_charges_e": {"Al": 2.84, "Hf": 4.47, "N": -2.88, "O": -2.35}}, "run_times": ["r²SCAN+rVV10 relaxation, perturbation theory with a field and Allen–Feldman sums in our DFT code (102 atoms): 769 s on 16 vCPUs (AMD EPYC)."]}